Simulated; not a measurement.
{"formula": "Ag6PtCl12", "space_group": "R-3", "property": "Bader charges", "method": {"name": "r²SCAN+rVV10, with Bader's analysis of the density", "program": "our DFT code", "known_error": "In our tests on over 100 crystals, our DFT code's and VASP's mean charges of an element differed by 0.01 e in the median, and by about 0.3 e at most, in perchlorates, where our DFT code's match a calculation with all the electrons."}, "notes": ["Sites are numbered by element in the order of the structure's list, and are given only where an element's atoms differ by 0.05 e or more.", "A Bader charge is not an oxidation state: in a salt it's usually smaller, and in an alloy it also counts how the atoms share the space.", "Our own script averages the atoms' charges, and gives any maximum of the density on a bond between two like atoms of a non-metal or metalloid to those atoms.", "Electrons between the atoms, as in an electride, count as an atom's unless the density has a maximum there.", "The values leave out spin–orbit coupling."], "caution": "The crystal's structure or ground state is in some doubt; see the notes after the results.", "structure": {"cell": {"a": 11.246, "c": 11.749}, "sites": [["Ag", "18f", 0.0261, 0.2606, 0.6412], ["Pt", "3a", 0, 0, 0], ["Cl", "18f", 0.0115, 0.2012, 0.3848], ["Cl", "18f", 0.0299, 0.182, 0.8849]], "relaxed_in": "r²SCAN+rVV10", "starting_structure": "a calculated one from the Alexandria database"}, "values": {"mean_charges_e": {"Ag": 0.72, "Pt": 1.06, "Cl": -0.45}, "charges_of_unlike_sites_e": {"Cl1": -0.5, "Cl2": -0.4}, "mean_basin_volumes_Å3": {"Ag": 18.7, "Pt": 14.3, "Cl": 25.2}}, "ground_state": {"method": "r²SCAN+rVV10", "program": "our DFT code", "energy_above_hull_meV_per_atom": 21, "magnetic_order": "none"}, "notes_on_the_results": {"notes": ["The remaining notes are on the crystal's structure and ground state.", "The crystal's strongest bonds, judged by their lengths, formed layers before its relaxation, and now form a three-dimensional network.", "The ground state's Fermi level lies about 0.2 eV below a gap of about 1.0 eV, with 2 holes between them for every 19 atoms.", "In our runs, under 1% of the halogen-rich crystals that began from a measured structure were metals without moments. So the real crystal may distort, split its valences or take moments, and have a gap, though HSE06 seldom opened one in such a metal's own structure."]}, "run_times": {"this_property": ["Our DFT code, r²SCAN+rVV10 single point with Bader charges (19 atoms, 250 k-points): 47 s on 16 vCPUs (Intel Xeon)."]}}